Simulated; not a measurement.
{"step": "CHCHCH* → CHCHC* + H*", "face": "TiN(100)", "about": "Part of a network of reactions for the thermal atomic layer deposition of TiN on itself. The slab was cut from the crystal at rev-vdW-DF2's lattice (a = 4.230 Å), and is 6.4 Å thick, with its lowest 50% of atoms held and N and Ti outermost. In rev-vdW-DF2 it had the lowest surface energy of 6 endings with the film's own formula, of 6 low-index faces that aren't polar, each in its smallest cell. In rev-vdW-DF2's tests of this slab with Cl, CO and an adatom, a finer k-mesh than the energies' moved an energy of adsorption by up to 0.03 eV (1.4%), a wider cell (where the site was the same) by 0.010 eV (0.5%), and more held layers by 0.12 eV (6.2%), where the percentages are of those energies' mean size. Its low work function can bring the program's warning of density in the vacuum, but 7.5 Å more vacuum moved the energies of NH₃, NH₂ and Br by under 0.001 eV (0.1% of their binding). Vibrations are taken on a rigid slab, so by the reduced mass the stretch of a bond to one of its N, other than H's, can be a quarter or more too low.", "method": "Plane-wave PAW DFT in our DFT code. rev-vdW-DF2 made the structures and vibrations, from starts that learned potentials proposed, and r²SCAN+rVV10, optB88-vdW and RPBE are single points on those structures. optB88-vdW is close kin to rev-vdW-DF2, so their agreement shows little, and RPBE has no dispersion, so it binds large fragments too weakly. A star marks what is adsorbed. Each fragment is alone in its cell on a clean face, where a film that grows is crowded and rough. Energies are electronic, with no zero-point energy unless they say so. The slab is Ti48N48, with its lowest 48 atoms held, in a cell of 1.07 nm² by 22.5 Å, with a dipole correction. Its k-mesh is 2×2 shifted for structures and 3×3 for energies, which are extrapolated from a Gaussian smearing of 0.2 eV. Each energy had a search for lower electronic states. rev-vdW-DF2's also tested for a magnet, and the other methods have spin only where it found one. Wavenumbers are with the slab held still, so by the reduced mass the stretch of a bond to one of its atoms is too low, by up to about half where that atom is much the lighter. Reactants and products are each at their lowest found, and apart, from runs that aren't among those timed here. Atoms count as bonded within 1.22 times the sum of their covalent radii plus 0.1 Å, and hollows of different stacking aren't told apart.", "search": "The learned potential PET-MAD began 18 scans and 40 guesses with the bonds half made, and refined the lowest, which it also tried at 24 other places. Another learned potential climbed from 32 copies of the lowest tops. DFT tried 2 of the lowest paths, and a lower one may exist. Moves between sites and conformers are taken to be faster than the step. One calculator jumped between all these structures, which is the likely cause of any warning on its trajectory's energy.", "known_errors": ["Against 15 barriers of small molecules on Ru, Rh, Ir and NiAl, derived from measurements (three are those of functionals that match molecular beams, one of them RPBE), the mean absolute error was 0.41 eV (46% of the mean size) in rev-vdW-DF2, 0.50 (55%) in r²SCAN+rVV10, 0.35 (39%) in optB88-vdW and 0.16 (18%) in RPBE. On average rev-vdW-DF2 put the 7 from the gas 0.56 eV (77%) too low, the 5 splittings on the surface 0.29 eV (31%) too low and the 3 recombinations 0.28 eV (22%) too high. In rev-vdW-DF2, 29 differences between them of over 0.2 eV (0.87 on average) were 58% off, and 86% had the right sign. So rev-vdW-DF2 missed our pass mark (0.2 eV and 25%, with differences under 50% off and 85% right in sign). RPBE met it. Trends between faces are barely tested. No measured case had a halogen, a precursor or a large ligand, or was on Mo or a silicide.", "A random 162 steps were searched again on PET-MAD alone, about three times as hard and from another seed. In rev-vdW-DF2 its top was over 0.1 eV lower (about 14% of a typical barrier) in 24, and that much higher in 11. Only 10 of the lower ones were converged saddles that lead to the products, and those were at most 0.5 eV lower.", "As a test of the program alone, VASP made r²SCAN+rVV10 single points on the same structures for 1099 steps of smaller fragments without spin. Its barriers differed from our DFT code's by a mean 0.004 eV (0.6% of their mean size), and by at most 0.03."], "outcome": "The top is a saddle that was converged on DFT's forces, with a negative curvature along its mode. DFT relaxations from its two sides gave the structures before and after it. Those could stop at 0.05 eV/Å, so either may be a shelf and no true minimum.", "top_above_the_reactants_eV": {"rev-vdW-DF2": 1.15, "r²SCAN+rVV10": 1.3, "optB88-vdW": 1.38, "RPBE": 1.49, "range": "0.34 eV, 26% of their mean size (0.23 eV without RPBE)"}, "reaction_energy_eV": {"rev-vdW-DF2": 0.7, "r²SCAN+rVV10": 0.7, "optB88-vdW": 0.78, "RPBE": 0.98, "range": "0.28 eV, 35% of their mean size (0.08 eV without RPBE)", "signs": "agree"}, "rates": {"about": "By transition-state theory, at kT/h over the highest in free energy of the top and the two sides, with no tunnelling, diffusion or count of equivalent paths. Where two fragments meet, a constant is per site, and is to be multiplied by both coverages. The adsorbate's atoms vibrate harmonically on a rigid slab, with imaginary modes and those under 50 cm⁻¹ raised to that, which understates the entropy of what is loosely bound.", "°C": [200, 300, 400], "forward": {"rev-vdW-DF2_zero_point_change_to_the_top_eV": -0.09, "rev-vdW-DF2_prefactor_over_the_top_at_300_°C_per_s": "2.2e+12", "log10_rate_constant_per_s": {"rev-vdW-DF2": [1.1, 3.1, 4.4], "r²SCAN+rVV10": [-0.5, 1.7, 3.3], "optB88-vdW": [-1.4, 1.0, 2.7], "RPBE": [-2.6, 0.0, 1.9], "range": [3.7, 3.1, 2.5], "range_without_RPBE": [2.5, 2.1, 1.7]}}, "backward": {"rev-vdW-DF2_zero_point_change_to_the_top_eV": 0.01, "rev-vdW-DF2_prefactor_over_the_top_at_300_°C_per_s": "3.6e+12", "log10_rate_constant_per_s": {"rev-vdW-DF2": [7.7, 8.5, 9.1], "r²SCAN+rVV10": [6.0, 7.2, 8.0], "optB88-vdW": [6.1, 7.2, 8.0], "RPBE": [7.0, 8.0, 8.6], "range": [1.7, 1.3, 1.1], "range_without_RPBE": [1.7, 1.3, 1.1]}}}, "in_rev-vdW-DF2": {"apart": {"CHCHCH*": "C to 1 Ti (×2)", "CHCHC*": "C to 1 N and 3 Ti; C to 1 Ti", "H*": "H to 1 Ti"}, "along_the_path": {"before": {"eV_against_the_top_on_the_structures_mesh": -1.12, "parting_C1–H2_Å": 1.13, "bonded": "C to 1 N and 2 Ti; C to 1 Ti"}, "top": {"eV_against_the_top_on_the_structures_mesh": 0.0, "parting_C1–H2_Å": 1.54, "bonded": "C to 1 N and 2 Ti; H to 1 N and 2 Ti; C to 1 Ti"}, "after": {"eV_against_the_top_on_the_structures_mesh": -0.09, "parting_C1–H2_Å": 2.05, "bonded": "C to 1 N and 2 Ti; H to 1 N; C to 1 Ti"}}, "at_the_top": {"bonds_to_the_slab_Å": {"C1–N(s)": [1.43], "C1–Ti(s)": [2.21, 2.28], "H2–N(s)": [1.23], "H2–Ti(s)": [2.06, 2.07], "C5–Ti(s)": [2.14]}, "own_bonds_Å": {"C1–C3": 1.45, "C3–H4": 1.1, "C3–C5": 1.37, "C5–H6": 1.1}, "bader_charge_e": -0.46, "bader_charges_e": {"C1": -0.26, "H2": 0.31, "C3": -0.08, "H4": 0.0, "C5": -0.42, "H6": -0.01}, "work_function_eV": {"clean": 3.17, "with_it": 3.61}, "d_band_centre_of_the_bonded_atoms_when_clean_eV": 0.79, "largest_move_of_a_slab_atom_Å": 0.26, "wavenumbers_cm-1": "1144i 124 245 290 400 456 602 671 747 917 1025 1114 1135 1258 1402 1418 2966 2995", "structure_Å": "C1 0.00 0.00 1.22; H2 1.28 -0.80 0.90; C3 -0.37 0.82 2.36; H4 -0.13 0.43 3.36; C5 -0.94 2.05 2.13; H6 -1.22 2.64 3.02; Ti(s) -0.27 -1.77 -0.08; Ti(s) 1.58 0.97 -0.11; N(s) -0.54 0.44 -0.03; N(s) 1.98 -1.26 0.01; Ti(s) -1.05 2.63 0.07"}}, "run_times": ["a search for a fragment's poses with the learned potential PET-MAD (102 atoms): 358 s on 16 vCPUs (Intel Xeon).", "a search for a step's saddles with the learned potential PET-MAD (102 atoms): 482 s on 16 vCPUs (Intel Xeon).", "rev-vdW-DF2 search for a saddle and its ends in our DFT code, with the learned potential PET-MAD choosing the steps (102 atoms): 774 s on 16 vCPUs (Intel Xeon).", "rev-vdW-DF2 relaxation of a slab in our DFT code (96 atoms): 72 s on 16 vCPUs (Intel Xeon).", "rev-vdW-DF2 single point on a slab in our DFT code, with a search for lower electronic states, 3 runs (96 to 102 atoms): 50 to 339 s each on 16 vCPUs (AMD EPYC, Intel Xeon).", "r²SCAN+rVV10 single point on a slab in our DFT code, with a search for lower electronic states, 2 runs (96 to 102 atoms): 131 to 293 s each on 16 vCPUs (AMD EPYC, Intel Xeon).", "optB88-vdW single point on a slab in our DFT code, with a search for lower electronic states, 2 runs (96 to 102 atoms): 105 to 443 s each on 16 vCPUs (Intel Xeon).", "RPBE single point on a slab in our DFT code, with a search for lower electronic states, 2 runs (96 to 102 atoms): 47 to 83 s each on 16 vCPUs (Intel Xeon).", "searches for saddles and their ends with a learned potential, and not DFT (102 atoms): 22 s on one shared H100.", "rev-vdW-DF2 force constants of an adsorbate by finite differences in our DFT code (102 atoms): 481 s on 16 vCPUs (AMD EPYC)."]}